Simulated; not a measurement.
{"formula": "RbAg3S2", "space_group": "C2/m", "property": "point defect", "of": {"defect": "Cl on S's site", "site": ["S", "4i", 0.4805, 0, 0.773]}, "method": {"name": "DD-RSH-CAM supercell at one k-point, with the atoms held where r²SCAN left them after a search in PBEsol, and corrected for its size", "program": "VASP 6.6.1, with our DFT code for the band gap and the permittivities, and pydefect 0.10.1 for the correction", "known_error": "Seventeen donors' levels were 0.19 eV from measured ones on average, but the six deeper than 0.1 eV were 0.4 off and the worst 1.7."}, "notes": ["Only the nearest neighbours are listed, so longer bonds may be left out.", "A shallow level's depth isn't the hybrid's own, since the model takes its mass and permittivity from the study in r²SCAN.", "The remaining notes are on the crystal's structure and ground state.", "r²SCAN puts Cu's and Ag's filled d levels too high, so such a compound's gap is typically 0.6 to 1.1 eV too narrow, and can close."], "caution": "The crystal's structure or ground state is in some doubt; see the notes after the results.", "structure": {"cell": {"a": 16.073, "b": 4.298, "c": 8.858, "beta": 114.34}, "sites": [["Rb", "4i", 0.1329, 0, 0.0414], ["Ag", "4i", 0.0604, 0, 0.4054], ["Ag", "4i", 0.3111, 0, 0.5865], ["Ag", "4i", 0.4025, 0, 0.3493], ["S", "4i", 0.1967, 0, 0.704], ["S", "4i", 0.4805, 0, 0.773]], "relaxed_in": "r²SCAN", "starting_structure": "a calculated one from the Materials Project"}, "values": {"host_band_gap_eV": 1.55, "stable_charges": [1, 0], "transition_levels": [{"charges": "+1/0", "above_valence_band_eV": 1.53, "below_conduction_band_eV": 0.02, "kind": "shallow donor"}]}, "ground_state": {"method": "r²SCAN", "program": "our DFT code", "energy_above_hull_meV_per_atom": 9, "magnetic_order": "none"}, "notes_on_the_results": {"notes": ["Charges from +1 to −1 were calculated, in a supercell of 48 atoms whose images lie 9.8 Å apart. There, at one mean-value k-point, away from Γ, VASP relaxed ten defect structures with PBEsol, and then, with r²SCAN, the best at each charge that the defect held. A relaxation stops, often at its first step in the second functional, once it is predicted to gain under 4 meV more in the first or 8 meV in the second, and that gain is counted. One that runs out of steps may have up to 50 meV left. The size correction (after Kumagai and Oba) uses a static permittivity of 10.2 to 16.2 by axis. Of two sites it is on the one that is lowest at a charge of +1, by 0.05 eV in PBEsol. Its other charges were started only there, and on another site its levels may differ.", "VASP then ran DD-RSH-CAM on three of the defect's structures and on the perfect cell, with the atoms held. Those are the states that were stable in r²SCAN or might become so, and the hybrid hasn't tested any other charge. The valence-band top is the perfect cell's highest level, moved by r²SCAN's step from its k-point to the true top, and the gap of 1.6 eV is DD-RSH-CAM's by our DFT code. DD-RSH-CAM's share of exact exchange falls from 100% at short range to 15% at long range, which is the inverse of the crystal's electronic permittivity, and is half way between at 0.4 Å.", "As the Fermi level rises through the gap, the defect's charge goes from +1 to 0. (+1/0) is shallow: no deeper state of its electron was found, and a hydrogen-like model with a calculated band mass of 0.26 free-electron masses binds it by roughly 0.021 eV. No negative state was found to be stable in the gap (though the crossing (+1/−1) lies only 0.07 eV inside the conduction band).", "Counting from the valence-band top, the study from r²SCAN's energies, in HSE06's gap of 1.1 eV, has (+1/0) shallow, about 0.021 eV from the conduction-band bottom by a hydrogen-like model.", "At a charge of +1, it has 5 Ag at 2.82 to 3.39 Å and 4 Rb at 3.33 to 3.63 Å, where S had 5 Ag at 2.53 to 3.43 Å and 4 Rb at 3.39 to 3.62 Å.", "In DD-RSH-CAM some of the charge is in a band at a charge of 0, so that state is left out.", "These further numbers aren't settled. A state at a charge of 0 isn't counted, since some of the charge is in a band. If it is counted, then by DD-RSH-CAM's own states, at +1, 0 and −1, (+1/0) lies 0.23 eV inside the conduction band. The energy of so spread an electron depends on the cell. At its one k-point, the perfect crystal's lowest empty level lies 0.70 eV above the conduction-band bottom, and the electron gains up to 0.27 eV by exchange with itself.", "The remaining notes are on the crystal's structure and ground state.", "Another structure of this formula, one from OQMD in space group P-3m1, lies 6 meV per atom below the crystal."]}, "run_times": {"this_property": ["Our DFT code, r²SCAN DFPT permittivity and Born charges with their ground state (12 atoms, 144 k-points, 576-point k-mesh for the density and further k-points of its own for the field's response): 3.6 min on 16 vCPUs (AMD EPYC).", "Our DFT code, RPA@r²SCAN dielectric matrix at one q-point with its ground state (12 atoms, 3 k-points, 1,163 empty bands, 150 eV screening cutoff): 24 s on 16 vCPUs (AMD EPYC).", "Our DFT code, DD-RSH-CAM single point (12 atoms, 60 k-points): 1.9 min on 16 vCPUs (AMD EPYC).", "Our DFT code, DD-RSH-CAM's screened stand-in single point with band energies (12 atoms, 60 k-points, bands at 3 k-points): 3.0 min on 16 vCPUs (AMD EPYC).", "Our DFT code, r²SCAN single point (12 atoms, 36 k-points): 8 s on 4 vCPUs (AMD EPYC).", "Our DFT code, HSE06 single point with band energies (12 atoms, 60 k-points, bands at 3 k-points): 2.3 min on 16 vCPUs (AMD EPYC).", "Our DFT code, r²SCAN single point with band energies (12 atoms, 80 k-points, bands at 4 k-points): 14 s on 4 vCPUs (AMD EPYC).", "Our DFT code, r²SCAN DFPT Γ-point phonons, permittivity and Born charges with their ground state (12 atoms, 144 k-points, 576-point k-mesh for the density and further k-points of its own for the field's response): 3.9 min on 16 vCPUs (AMD EPYC).", "pydefect, finite-size charge corrections, 11 runs: 2 to 3 s each on 4 vCPUs, summing to 24 s.", "Its runs, timed or not, include those on the perfect crystal, and the semilocal search for the defect's structures."]}}